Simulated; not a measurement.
{"formula": "InCr4S8", "space_group": "F-43m", "property": "magnetocrystalline anisotropy and orbital moments", "method": {"name": "r²SCAN with spin–orbit coupling, by second variation with a local stand-in for r²SCAN's exchange–correlation kernel in the spins' response", "program": "dft", "known_error": "We haven't tested its orbital moments against measurements."}, "notes": ["These values belong to the calculated collinear order, which may well not be the real one, and another order would have others.", "Orbital moments are means over a site's atoms, within atomic spheres, in second variation, and positive where parallel to the atom's spin.", "The finest k-mesh has 216 points, with 144 empty bands and a smearing of 0.1 eV.", "An element's sites are numbered as they come in the structure.", "The remaining notes are on the crystal's structure and ground state.", "Without a U, r²SCAN can turn an insulating sulfide or selenide with moments into a metal, as r²SCAN did GaV₄S₈ in our tests, though most such metals had no gap in HSE06 either.", "r²SCAN can give a metal moments that are too large, or that the real one lacks, and can choose the wrong order."], "structure": {"cell": {"a": 10.071}, "sites": [["In", "4a", 0, 0, 0], ["Cr", "16e", 0.3827, 0.3827, 0.3827], ["S", "16e", 0.1397, 0.1397, 0.1397], ["S", "16e", 0.6165, 0.6165, 0.6165]], "relaxed_in": "r²SCAN", "starting_structure": "a calculated one, made by putting other elements into a structure from the Materials Project or the Crystallography Open Database and relaxing it with the learned potential PET-OMat"}, "values": {"anisotropy_constant_MJ_per_m3": null, "spin_magnetisation_T": 0.5, "orbital_moments_μB": {"spins along a": {"Cr": -0.027, "S1": 0.002, "S2": 0.005}}}, "ground_state": {"method": "r²SCAN", "program": "dft", "energy_above_hull_meV_per_atom": 20, "magnetic_order": "ferromagnetic"}, "notes_on_the_results": {"notes": ["Spin–orbit coupling is added to the collinear state by second variation. In r²SCAN the spin moments within atomic spheres are Cr 2.68, S1 −0.09, S2 −0.14 μB.", "The crystal and its order are cubic, so to second order in the coupling no direction is favoured. The fourth-order constant that is left isn't calculated. In a metal it is usually some hundredths of a MJ/m³, but can be much more where an atom has a large orbital moment.", "The remaining notes are on the crystal's structure and ground state.", "The ground state's Fermi level lies less than 0.1 eV below a gap of about 0.8 eV, with 1 hole between them for every 13 atoms."]}, "run_times": {"this_property": ["r²SCAN single point with force-theorem magnetic anisotropy (13 atoms, 6×6×6 k-mesh, spin-polarised): 2.2 min on 4 vCPUs (AMD EPYC)."]}}